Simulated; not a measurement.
{"formula": "Co2Ir", "space_group": "Cmcm", "property": "magnetic ground state among collinear orders", "method": {"name": "r²SCAN", "program": "dft", "known_error": "On metals of V to Ni other than oxides and halides in our tests, it told rightly whether a magnet has a net moment or is an antiferromagnet in 82 of 96, made strong magnets' net moments 14% too large on average, and gave moments to 13 of 22 that have no magnetic order. Its competing phases and elements may have used any of our builds. Put on one zero, their energies agreed within 0.13 meV per atom in nine of ten, but about one magnetic run in fifty ended in another state."}, "notes": ["The moments are spins alone, and a site's is that within a sphere whose radius is about 0.4 of its atom's shortest bond.", "A label such as Co1 counts that element's sites, in the structure's order.", "The values with spin–orbit coupling rest on a further run, with no atom moved and the spins started along c. All the others leave it out.", "Moments that are too large can reverse the polarisation's sign, as they do in iron.", "r²SCAN puts the magnetic metals Cr, Fe and Co too low in energy beside many of their compounds, so one that has been made can seem unstable, most of all where that element is among its competing phases.", "In our tests r²SCAN made most magnetic metals' net moments too large, a few by over half. A weak moment can be several times too large, and even a large one may not be real.", "The magnetic orders were compared without spin–orbit coupling, which is strong on Ir, and can change which is lowest."], "caution": "Some of these results are doubtful; see the notes after them.", "values": {"magnetic_order": "ferromagnetic", "kind_of_order_is_decided_in_this_method": true, "net_moment_μB_per_formula_unit": 4.57, "magnetisation_T": 1.46, "site_moments_μB": {"Co1": 2.0, "Co2": 2.06, "Ir": 0.78}, "spin_polarisation_at_fermi_level_percent": -37, "with_spin_orbit": {"sizes_of_spin_moments_μB": {"Co": 2.02, "Ir": 0.72}, "net_spin_moment_μB_per_formula_unit": 4.49}, "without_it_on_the_same_k_points": {"sizes_of_spin_moments_μB": {"Co": 2.04, "Ir": 0.76}, "net_spin_moment_μB_per_formula_unit": 4.57}, "list_of_orders": [{"order": "parallel spins", "energy_meV_per_magnetic_atom": 0}, {"order": "spins opposed in none of the Co1–Co2 pairs at 2.55 Å, none of the Co1–Ir pairs at 2.56 Å, none of the Co2–Co2 pairs at 2.57 Å and all of the Co1–Co1 pairs at 2.60 Å (0.5 μB on Ir)", "energy_meV_per_magnetic_atom": 53}, {"order": "spins opposed in none of the Co1–Co2 pairs at 2.55 Å, none of the Co1–Ir pairs at 2.56 Å, all of the Co2–Co2 pairs at 2.57 Å and none of the Co1–Co1 pairs at 2.60 Å (0.5 μB on Ir)", "energy_meV_per_magnetic_atom": 97}, {"order": "spins opposed in all of the Co1–Co2 pairs at 2.55 Å, none of the Co2–Co2 pairs at 2.57 Å and none of the Co1–Co1 pairs at 2.60 Å (0.1 μB on Ir)", "energy_meV_per_magnetic_atom": 142}]}, "structure": {"cell": {"a": 2.642, "b": 13.292, "c": 4.16}, "sites": [["Co", "4c", 0, 0.0586, 0.25], ["Co", "4c", 0, 0.7224, 0.25], ["Ir", "4c", 0, 0.3897, 0.25]], "relaxed_in": "r²SCAN", "starting_structure": "a calculated one from the Alexandria database"}, "ground_state": {"method": "r²SCAN", "program": "dft", "energy_above_hull_meV_per_atom": 37}, "notes_on_the_results": {"notes": ["By their coarse meshes of k-points, the list's energies can be several meV off.", "The polarisation is averaged over about 0.1 eV, and is negative since it favours the minority spin.", "Another structure of this formula, one from Alexandria in space group Cm, lies 16 meV per atom below the crystal.", "This is the lowest state found from 33 collinear starts. The list's distances and energies, per Co, are from rougher runs with fewer k-points, on the structure relaxed from parallel spins. With the two compared states relaxed and with the full k-points, the best other state lies 52 meV per Co higher. The list leaves out further states, from +106 up."]}}